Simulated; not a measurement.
{"formula": "HfSi2", "space_group": "Fddd", "property": "orbital make-up of the electronic states", "method": {"name": "r²SCAN, with Löwdin's projections of the states", "program": "our DFT code", "known_error": "In our tests on 61 crystals, our DFT code and VASP agreed within 0.05 eV on a centre and 1 point on a share nine times in ten, but another choice of orbitals often changes a share by 10 to 60% of itself, and typically moves a centre by 0.1 eV, or by 0.3 for an early metal's d and 0.7 for a metal's p."}, "notes": ["Our DFT code projects the states on free atoms' orbitals, made orthogonal by Löwdin's method, and our own script averages over energy, so counts and shares are approximate.", "A shell's centre is the mean energy of the middle 80% of its filled states, over all its element's atoms, and its marks are the means around their 10% and 90% points. Its count includes its share of the bonds, so a formally empty shell has one too.", "Energies are from the Fermi level, and states are counted down to −17 eV. A shell may have gaps between its marks, so its centre is a mean and needn't be a level. Weight in a distant band can pull a mark far out, and the centre too.", "Densities of states are of both spins, and are converged to about 5%, except beside narrow peaks and in dips. Those at the Fermi level are averaged over about 0.1 eV, so beside a steep edge they take in its tail.", "The rest of the states lies in shells that aren't named, such as most elements' outer s, or in no orbital, as between the atoms. Most metals' empty p shells aren't projected on, so their neighbours' counts and shares take in part of that weight.", "These states are calculated without spin–orbit coupling, which would split Hf 5d."], "caution": "The crystal's structure or ground state is in some doubt; see the notes after the results.", "structure": {"origin_choice": 2, "cell": {"a": 5.033, "b": 8.605, "c": 8.859}, "sites": [["Hf", "8a", 0.125, 0.125, 0.125], ["Si", "16f", 0.125, 0.4702, 0.125]], "relaxed_in": "r²SCAN", "starting_structure": "a calculated one from the Alexandria database"}, "values": {"filled_shells": {"Hf 5d": {"electrons_per_atom": 3.4, "centre_eV": -2.6, "lower_mark_eV": -7.6, "upper_mark_eV": -0.6}, "Si 3p": {"electrons_per_atom": 2.7, "centre_eV": -3.59, "lower_mark_eV": -8.7, "upper_mark_eV": -1.0}}, "states_at_the_fermi_level_per_eV_per_atom": 0.29, "mean_states_per_eV_per_atom_in_ranges_from_the_fermi_level": {"−1.5 to 0 eV": 0.56, "−0.3 to 0 eV": 0.32, "0 to 0.3 eV": 0.26, "0 to 1.5 eV": 0.27}, "shares_at_the_fermi_level_percent": {"Hf 5d": 59, "Si 3p": 34, "the rest": 8}, "states_at_the_fermi_level_per_eV_per_atom_of_its_element": {"Hf 5d": 0.51, "Si 3p": 0.15}}, "ground_state": {"method": "r²SCAN", "program": "our DFT code", "energy_above_hull_meV_per_atom": 88, "magnetic_order": "none"}, "notes_on_the_results": {"notes": ["Within 1.5 eV of the Fermi level the density of states, per eV and atom and averaged over about 0.1 eV, is highest (0.83) at −1.25 eV. It stays above half of that from −2.88 to −0.53 eV, which reaches beyond those 1.5 eV. Within 1.5 eV of the Fermi level it is lowest (0.19) at +0.50 eV.", "The remaining notes are on the crystal's structure and ground state.", "Another structure of this formula, a measured one (COD 1538646) in space group Cmcm, lies 78 meV per atom below the crystal."]}, "run_times": {"this_property": ["Our DFT code, r²SCAN single point with density of states (6 atoms, 9×9×9 k-mesh, 17×17×17 k-mesh for the density of states): 19 s on 16 vCPUs (AMD EPYC)."]}}